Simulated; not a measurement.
{"formula": "Cu2ZnSnSe4", "space_group": "I-42m", "property": "the optical frequencies, with the atoms that move in each", "method": {"name": "lattice dynamics at Γ, starting from the crystal as relaxed in rev-vdW-DF2", "program": "VASP 6.6.1", "run_in": "rev-vdW-DF2", "as_run": ["VASP calculated the vibrations at Γ from displacements in rev-vdW-DF2, for the relaxed crystal."], "in_general": "The harmonic frequencies at the zone centre of the primitive cell are calculated in the ground state's own method and magnetic order, for a metal or an insulator. They leave out the longitudinal shift, anharmonicity and the rest of the zone, so they can't show that a crystal is stable. Against 15 or more crystals' measurements, r²SCAN's and HSE06's highest frequency was typically 2 or 3% off, more if soft. Our DFT code gives the force constants, or VASP the forces on displaced atoms, from which our own scripts take them. The scripts impose the crystal's symmetry and the acoustic sum rule, and find the modes."}, "notes": ["VASP calculated the vibrations at Γ from displacements in rev-vdW-DF2, for the relaxed crystal."], "structure": {"cell": {"a": 5.727, "c": 11.465}, "sites": [["Cu", "4d", 0, 0.5, 0.25], ["Zn", "2a", 0, 0, 0], ["Sn", "2b", 0, 0, 0.5], ["Se", "8i", 0.24, 0.24, 0.1353]], "relaxed_in": "rev-vdW-DF2", "starting_structure": "a calculated one from the Materials Project"}, "values": {"lowest_optical_vibration_at_Γ_in_cm⁻¹": 52, "highest_vibration_at_Γ_without_the_longitudinal_shift_in_cm⁻¹": 217}, "notes_on_the_results": {"notes": ["Optical vibrations at Γ in cm⁻¹, each with the element that has the largest share of its kinetic energy: 52 (×2, 38% Se), 59 (73% Cu), 73 (34% Sn), 79 (×2, 37% Se), 145 (79% Cu), 149 (×2, 60% Cu), 164 (100% Se), 170 (100% Se), 178 (100% Se), 181 (×2, 49% Se), 191 (×2, 62% Se), 200 (73% Se), 206 (×2, 60% Se), 212 (50% Zn), 217 (56% Se).", "Each element's frequency in cm⁻¹, if one of its atoms moved in every primitive cell, all in step, with the other atoms held, as a root mean square over sites and directions: Cu 130, Zn 146, Sn 145 and Se 160. The root mean square of all the frequencies at Γ, with the three acoustic ones as zero, is 149 cm⁻¹."], "on_the_method": {"caveats": ["This is the stannite ordering. Neutron studies find the kesterite ordering, with Cu and Zn partly mixed."]}}, "run_times": {"this_calculation": ["VASP, rev-vdW-DF2 forces in one displaced cell for Γ phonons, 10 runs (8 atoms, 432 k-points): 3.0 to 5.2 min each on 16 vCPUs, summing to 43 min."]}}